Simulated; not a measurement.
{"formula": "Y2ScHfAs4", "space_group": "P2/m", "property": "Bader charges", "method": {"name": "r²SCAN, with Bader's analysis of the density", "program": "our DFT code", "known_error": "In our tests on over 100 crystals, our DFT code's and VASP's mean charges of an element differed by 0.01 e in the median, and by about 0.3 e at most, in perchlorates, where our DFT code's match a calculation with all the electrons."}, "notes": ["A Bader charge is not an oxidation state: in a salt it's usually smaller, and in an alloy it also counts how the atoms share the space.", "Our own script averages the atoms' charges, and gives any maximum of the density on a bond between two like atoms of a non-metal or metalloid to those atoms.", "Electrons between the atoms, as in an electride, count as an atom's unless the density has a maximum there.", "The values leave out spin–orbit coupling."], "values": {"mean_charges_e": {"Y": 1.77, "Sc": 1.67, "Hf": 1.84, "As": -1.76}, "mean_basin_volumes_Å3": {"Y": 15.3, "Sc": 11.2, "Hf": 14.5, "As": 30.2}}, "structure": {"cell": {"a": 6.875, "b": 3.965, "c": 6.89, "beta": 109.37}, "sites": [["Y", "1a", 0, 0, 0], ["Y", "1e", 0.5, 0.5, 0], ["Sc", "1f", 0, 0.5, 0.5], ["Hf", "1g", 0.5, 0, 0.5], ["As", "2m", 0.2464, 0, 0.7334], ["As", "2n", 0.2573, 0.5, 0.2673]], "relaxed_in": "r²SCAN", "starting_structure": "a calculated one from the Alexandria database"}, "ground_state": {"method": "r²SCAN", "program": "our DFT code", "energy_above_hull_meV_per_atom": 4, "magnetic_order": "none"}, "run_times": {"this_property": ["Our DFT code, r²SCAN single point with Bader charges (8 atoms, 490 k-points): 14 s on 16 vCPUs (AMD EPYC)."]}}